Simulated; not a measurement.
{"formula": "MgV4O10·4H2O", "space_group": "P-1", "property": "Bader charges", "method": {"name": "r²SCAN+U (U = 1 eV on V), with Bader's analysis of the density", "program": "our DFT code", "known_error": "In our tests on over 100 crystals, our DFT code's and VASP's mean charges of an element differed by 0.01 e in the median, and by about 0.3 e at most, in perchlorates, where our DFT code's match a calculation with all the electrons."}, "notes": ["Sites are numbered by element in the order of the structure's list, and are given only where an element's atoms differ by 0.05 e or more.", "A Bader charge is not an oxidation state: in a salt it's usually smaller, and in an alloy it also counts how the atoms share the space.", "Our own script averages the atoms' charges, and gives any maximum of the density on a bond between two like atoms of a non-metal or metalloid to those atoms.", "The remaining notes are on the crystal's structure and ground state.", "r²SCAN+U can choose the wrong magnetic order, or give one to a crystal that really has none.", "A U can give moments to a compound with one d electron that really has none, as it does the metal SrVO₃, and VO₂, whose ions really pair."], "caution": "The crystal's structure or ground state is in some doubt; see the notes after the results.", "structure": {"cell": {"a": 6.292, "b": 6.467, "c": 7.958, "alpha": 85.46, "beta": 67.28, "gamma": 78.93}, "sites": [["Mg", "1a", 0, 0, 0], ["V", "2i", 0.226, 0.3388, 0.3994], ["V", "2i", 0.2756, 0.8202, 0.5328], ["O", "2i", 0.1146, 0.6279, 0.51], ["O", "2i", 0.1415, 0.282, 0.9177], ["O", "2i", 0.1735, 0.8914, 0.7448], ["O", "2i", 0.2497, 0.0331, 0.3949], ["O", "2i", 0.2777, 0.8701, 0.0687], ["O", "2i", 0.3423, 0.3857, 0.1847], ["O", "2i", 0.4324, 0.2899, 0.5314], ["H", "2i", 0.1889, 0.3562, 0.9948], ["H", "2i", 0.2498, 0.2948, 0.7928], ["H", "2i", 0.3059, 0.9236, 0.1674], ["H", "2i", 0.415, 0.7735, -0.0062]], "relaxed_in": "r²SCAN+U (U = 1 eV on V)", "starting_structure": "a calculated one from the Materials Project"}, "values": {"mean_charges_e": {"Mg": 1.79, "V": 2.22, "O": -1.12, "H": 0.63}, "charges_of_unlike_sites_e": {"V1": 2.14, "V2": 2.3, "O1": -1.18, "O2": -1.26, "O3": -1.01, "O4": -1.1, "O5": -1.29, "O6": -0.9, "O7": -1.1}, "mean_basin_volumes_Å3": {"Mg": 4.6, "V": 7.8, "O": 17.1, "H": 2.1}}, "ground_state": {"method": "r²SCAN+U", "program": "our DFT code", "energy_above_hull_meV_per_atom": 0, "magnetic_order": "ferromagnetic", "kind_of_order_is_decided_in_this_method": false}, "notes_on_the_results": {"notes": ["The remaining notes are on the crystal's structure and ground state.", "The magnetic order is undecided, since the lowest states are too close to rank with confidence.", "The gap depends on the order: in r²SCAN+U and on the same k-points, another state, with opposed spins and no net moment, has a gap that is 0.21 eV wider."]}, "run_times": {"this_property": ["Our DFT code, r²SCAN+U single point with Bader charges (27 atoms, 180 k-points, spin-polarised): 61 s on 16 vCPUs (AMD EPYC)."]}}